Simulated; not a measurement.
{"formula": "Ba2Pd7ZnP3", "space_group": "I-4m2", "property": "orbital make-up of the electronic states", "method": {"name": "r²SCAN, with Löwdin's projections of the states", "program": "our DFT code", "known_error": "In our tests on 61 crystals, our DFT code and VASP agreed within 0.05 eV on a centre and 1 point on a share nine times in ten, but another choice of orbitals often changes a share by 10 to 60% of itself, and typically moves a centre by 0.1 eV, or by 0.3 for an early metal's d and 0.7 for a metal's p."}, "notes": ["Our DFT code projects the states on free atoms' orbitals, made orthogonal by Löwdin's method, and our own script averages over energy, so counts and shares are approximate.", "A shell's centre is the mean energy of the middle 80% of its filled states, over all its element's atoms, and its marks are the means around their 10% and 90% points. Its count includes its share of the bonds, so a formally empty shell has one too.", "In our tests against measurement (in arXiv:1505.05245 and arXiv:2007.11150), r²SCAN put the d states of Zn and Cd 1.6 to 3.2 eV too high.", "Energies are from the Fermi level, and states are counted down to −12 eV, or −17 for Ba 5p, Zn 3d and P 3p. A shell may have gaps between its marks, so its centre is a mean and needn't be a level. Weight in a distant band can pull a mark far out, and the centre too.", "Densities of states are of both spins, and are converged to about 5%, except beside narrow peaks and in dips. Those at the Fermi level are averaged over about 0.1 eV, so beside a steep edge they take in its tail.", "The rest of the states lies in shells that aren't named, such as most elements' outer s, or in no orbital, as between the atoms. Most metals' empty p shells aren't projected on, so their neighbours' counts and shares take in part of that weight.", "The empty d shell of Ba is projected on for the shares, and not for the counts.", "The d shell of Ba is wide enough to take in part of the neighbours' states, so its weight at the Fermi level can be too high.", "These states are calculated without spin–orbit coupling, which would split Ba 5p."], "structure": {"cell": {"a": 4.29, "c": 26.22}, "sites": [["Ba", "4e", 0, 0, 0.3394], ["Pd", "2a", 0, 0, 0], ["Pd", "4e", 0, 0, 0.2063], ["Pd", "4f", 0, 0.5, 0.0631], ["Pd", "4f", 0, 0.5, 0.5635], ["Zn", "2b", 0, 0, 0.5], ["P", "2c", 0, 0.5, 0.25], ["P", "4e", 0, 0, 0.1089]], "relaxed_in": "r²SCAN", "starting_structure": "a calculated one, made by putting other elements into a structure from the Materials Project or the Crystallography Open Database and relaxing it with the learned potential PET-OMat"}, "values": {"filled_shells": {"Ba 5p": {"electrons_per_atom": 6.0, "centre_eV": -12.78, "lower_mark_eV": -13.3, "upper_mark_eV": -10.4}, "Pd 4d": {"electrons_per_atom": 9.4, "centre_eV": -2.89, "lower_mark_eV": -4.9, "upper_mark_eV": -1.3}, "Zn 3d": {"electrons_per_atom": 10.0, "centre_eV": -6.98, "lower_mark_eV": -7.0, "upper_mark_eV": -6.5}, "P 3p": {"electrons_per_atom": 3.9, "centre_eV": -3.35, "lower_mark_eV": -5.6, "upper_mark_eV": -0.4}}, "states_at_the_fermi_level_per_eV_per_atom": 0.48, "mean_states_per_eV_per_atom_in_ranges_from_the_fermi_level": {"−1.5 to 0 eV": 0.71, "−0.3 to 0 eV": 0.66, "0 to 0.3 eV": 0.38, "0 to 1.5 eV": 0.29}, "shares_at_the_fermi_level_percent": {"Pd 4d": 43, "P 3p": 33, "Ba 5d": 11, "the rest": 13}, "states_at_the_fermi_level_per_eV_per_atom_of_its_element": {"Ba 5d": 0.33, "Pd 4d": 0.38, "Zn 3d": 0.006, "P 3p": 0.68}}, "ground_state": {"method": "r²SCAN", "program": "our DFT code", "energy_above_hull_meV_per_atom": 46, "magnetic_order": "none"}, "notes_on_the_results": {"notes": ["Within 1.5 eV of the Fermi level the density of states, per eV and atom and averaged over about 0.1 eV, is highest (1.10) at the lower end of that range. Within 1.5 eV of the Fermi level it is lowest (0.21) at +1.05 eV."]}, "run_times": {"this_property": ["Our DFT code, r²SCAN single point with density of states, 2 runs (13 atoms, 9×9×9 k-mesh, 16×16×16 k-mesh for the density of states): 89 s to 2.0 min each on 16 vCPUs.", "Of these, the runs added for the analysis of the shells (methods run: r²SCAN) used 24 vCPU-minutes.", "Of these, the runs added for the analysis of the Fermi level (methods run: r²SCAN) used 32 vCPU-minutes.", "A calculation may also rest on runs that weren't added for it."]}}